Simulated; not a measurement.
{"formula": "RbV5Te8", "space_group": "C2/m", "property": "relaxed structure and formation energy", "method": {"name": "r²SCAN+rVV10", "program": "dft"}, "notes": ["A learned potential took the relaxation's first steps, and DFT finished it. No distortion of lower symmetry was looked for, except any that an order of spins or orbitals brings, so the crystal may be unstable against one.", "The values with spin–orbit coupling rest on a further run, with no atom moved and the spins started along c. All the others leave it out.", "The hull is built from a list of measured and predicted phases of these elements, in the same method. Most of those were relaxed by a learned potential and then loosely by DFT, which in a few left the potential's cell as it was.", "In our tests the cohesive energies of 22 transition metals missed by 0.4 eV per atom on average, and a compound carries its elements' errors in proportion.", "The states at the Fermi level are averaged over about 0.1 eV.", "A label such as V1 counts that element's sites, in the structure's order.", "The formation energy is relative to bcc Rb, bcc V and trigonal Te.", "Our list of phases has no other structure of this formula, so none was compared.", "r²SCAN+rVV10 can give a metal moments that are too large, or that the real one lacks, and can choose the wrong order.", "r²SCAN's large moments on V made several metals' volumes over 5% too large in our tests."], "values": {"formation_energy_eV_per_atom": -0.653, "energy_above_hull_meV_per_atom": 0, "cohesive_energy_eV_per_atom": 3.91, "band_gap_eV": 0.0, "states_at_fermi_level_per_eV_per_atom": 0.36, "unenhanced_sommerfeld_coefficient_mJ_per_K2_per_mol_of_atoms": 0.86, "density_g_per_cm3": 6.05, "volume_Å3_per_atom": 26.66, "magnetic_order": "ferromagnetic", "kind_of_order_is_decided_in_this_method": true, "net_moment_μB_per_formula_unit": 10.02, "formation_energy_with_spin_orbit_eV_per_atom": -0.649, "band_gap_with_spin_orbit_eV": 0.0, "states_at_fermi_level_with_spin_orbit_per_eV_per_atom": 0.4, "dimensions_of_bonding": 3, "is_polar": false, "nearest_neighbours_Å": {"V–Te": 2.67, "Rb–Te": 3.74}, "neighbours": {"Rb": "10 Te (2 at 3.74, 4 at 3.78 and 4 at 3.88 Å)", "V1": "6 Te (2 at 2.75 and 4 at 2.76 Å) [VTe₆ octahedron, angles 85 to 95°]", "V2 and V3": "6 Te at 2.67 to 2.87 Å and 1 V at 3.16 Å [VTe₆ octahedron, angles 80 to 97°]", "Te1": "4 V (1 at 2.67, 2 at 2.76 and 1 at 2.78 Å) and 1 Rb at 3.74 Å", "Te2": "5 V (4 at 2.83 and 1 at 2.87 Å)", "Te3 and Te4": "3 V at 2.71 to 2.76 Å and 2 Rb at 3.78 to 3.88 Å"}, "shortest_distances_of_other_pairs_Å": {"Rb–Rb": 3.94}, "lowest_mixture_of_other_formulas": [{"formula": "V3Te4", "space_group": "C2/m", "share_of_atoms": 0.75, "formation_energy_eV_per_atom": -0.595, "structure_is_from": "the Materials Project"}, {"formula": "Rb2Te2", "space_group": "Pbam", "share_of_atoms": 0.143, "formation_energy_eV_per_atom": -1.033, "structure_is_from": "the Materials Project"}, {"formula": "VTe2", "space_group": "Pa-3", "share_of_atoms": 0.107, "formation_energy_eV_per_atom": -0.547, "structure_is_by_analogy": true}], "energy_above_that_mixture_meV_per_atom": 0}, "structure": {"cell": {"a": 20.05, "b": 3.94, "c": 9.732, "beta": 103.79}, "sites": [["Rb", "2a", 0, 0, 0], ["V", "2d", 0, 0.5, 0.5], ["V", "4i", 0.1526, 0, 0.4981], ["V", "4i", 0.2049, 0, 0.8316], ["Te", "4i", 0.0696, 0, 0.6755], ["Te", "4i", 0.2592, 0, 0.3473], ["Te", "4i", 0.334, 0, 0.0054], ["Te", "4i", 0.4113, 0, 0.6763]], "relaxed_in": "r²SCAN+rVV10", "before_relaxation": {"source": "a calculated one, made by putting other elements into a structure from the Materials Project or the Crystallography Open Database and relaxing it with the learned potential PET-OMat", "space_group": "C2/m", "cell": {"a": 20.209, "b": 3.991, "c": 9.731, "beta": 103.95}, "sites": [["Rb", "2a", 0, 0, 0], ["V", "2d", 0, 0.5, 0.5], ["V", "4i", 0.1519, 0, 0.4982], ["V", "4i", 0.206, 0, 0.8293], ["Te", "4i", 0.0693, 0, 0.6742], ["Te", "4i", 0.2588, 0, 0.3479], ["Te", "4i", 0.332, 0, 0.0092], ["Te", "4i", 0.4106, 0, 0.6743]]}}, "notes_on_the_results": {"notes": ["Through its 6 Te, V1 shares edges with 6 V, and corners with 4 V (V–Te–V 129°). Through its 6 Te, V2 shares a face with 1 V, edges with 6 V, and corners with 4 V (V–Te–V 126 to 130°). Through its 6 Te, V3 shares a face with 1 V, edges with 4 V, and corners with 6 V (V–Te–V 126 to 130°). That count leaves out Rb.", "The relaxed crystal is itself among the listed phases, one built by analogy with a form of RbCr₅Te₈."], "on_the_method": {"known_error": "On compounds with a large volume per atom in our tests, it missed measured formation enthalpies by 0.06 eV per atom and volumes by 1.7% on average. Its competing phases and elements may have used any of our builds. Put on one zero, their energies agreed within 0.13 meV per atom in nine of ten, but about one magnetic run in fifty ended in another state."}}, "run_times": {"relaxation_and_ground_state": ["The learned potential PET-OMat, first guess at the structure, which DFT may not use (14 atoms): 10 s on 4 vCPUs (AMD EPYC).", "r²SCAN+rVV10 single point (14 atoms, 24 k-points, spin-polarised): 28 s on 4 vCPUs (Intel Xeon).", "r²SCAN+rVV10 single point, 37 runs: from 11 s (14 atoms, 108 k-points, light settings) to 2.6 min (28 atoms, 147 k-points, spin-polarised) on 16 vCPUs, summing to 27 min.", "r²SCAN+rVV10 relaxation, 3 runs (spin-polarised): from 96 s (14 atoms, 120 k-points, 8 steps) to 3.7 min (56 atoms, 32 k-points, 7 steps) on 16 vCPUs (Intel Xeon), summing to 7.2 min.", "r²SCAN+rVV10 single point with band energies, 2 runs (14 atoms, 294 k-points, spin-polarised): 55 s (bands at 33 k-points) and 1.8 min (bands at 204 k-points) on 16 vCPUs.", "r²SCAN+rVV10 single point with density of states (14 atoms, 60 k-points, 480-point k-mesh for the density of states, spin-polarised): 60 s on 16 vCPUs (Intel Xeon).", "r²SCAN+rVV10+SOC single point with density of states (14 atoms, 60 k-points, 480-point k-mesh for the density of states): 3.6 min on 16 vCPUs (Intel Xeon).", "Together these used 11 vCPU-hours."]}}